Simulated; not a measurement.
{"material": "amorphous In₈₅Zn₁₅ oxide", "nominal_atomic_percent": {"In": 35.05, "O": 58.76, "Zn": 6.19}, "how_its_cells_were_made": "The learned potential PET-MAD-S 1.6 cooled 6 melts of about 97 atoms (starting temperature 3100 to 3600 K) at 68 to 220 K/ps, with its pressure corrected to DFT's, to 45% of their starting temperature, and then to 300 K in a few ps. VASP, in r²SCAN+rVV10 without spin, then relaxed each glass's atoms and volume at 0 K. Springs kept the hot anions from pairing. So fast a quench leaves more disorder than a real glass has, and the composition may really crystallise or unmix.", "cell": "Number 1 of 6. One cell's values scatter about the glass's.", "atoms_in_the_cell": {"In": 34, "O": 57, "Zn": 6}, "structure": {"method": "A learned potential's quench, last relaxed in r²SCAN+rVV10 by our DFT code.", "cubic_cell_side_angstrom": 10.881, "positions_angstrom": {"In": [[5.68, 3.38, 0.24], [0.84, 4.97, 4.68], [7.69, 0.27, 7.81], [8.73, 5.82, 4.94], [1.54, 2.0, 4.56], [2.77, 7.11, 3.37], [7.79, 10.64, 10.76], [6.7, 1.08, 2.96], [6.56, 3.38, 5.66], [0.83, 5.82, 9.72], [6.22, 5.28, 8.47], [6.17, 6.16, 2.56], [3.72, 6.02, 0.27], [2.67, 0.54, 1.88], [9.15, 6.28, 7.74], [2.07, 8.87, 10.77], [9.09, 2.72, 10.05], [3.99, 3.85, 3.55], [3.28, 3.81, 7.22], [1.07, 3.58, 1.71], [10.46, 7.6, 2.31], [1.09, 9.8, 4.81], [10.34, 9.12, 7.3], [2.29, 2.47, 10.0], [5.09, 9.18, 2.15], [4.62, 0.05, 5.03], [5.35, 6.69, 5.47], [2.58, 10.86, 7.58], [8.69, 5.58, 0.01], [9.4, 1.72, 5.21], [10.09, 10.81, 2.15], [8.78, 3.54, 2.55], [2.66, 7.16, 7.39], [8.13, 9.08, 4.85]], "O": [[6.37, 10.13, 4.01], [0.92, 0.32, 3.24], [9.9, 4.82, 9.09], [2.85, 2.01, 8.1], [2.0, 4.44, 10.87], [4.98, 7.1, 7.51], [3.13, 6.57, 5.47], [4.76, 4.73, 1.71], [0.06, 3.22, 3.53], [2.48, 0.41, 5.53], [9.46, 10.29, 8.79], [9.92, 3.79, 0.84], [1.29, 1.6, 0.69], [5.34, 2.0, 4.4], [5.28, 3.85, 7.21], [10.62, 7.55, 8.72], [5.49, 7.44, 0.88], [4.78, 7.53, 3.5], [5.57, 4.9, 4.39], [7.39, 4.08, 10.03], [4.23, 1.9, 10.82], [9.25, 9.12, 3.07], [0.24, 9.31, 0.85], [2.18, 5.11, 3.03], [10.46, 6.65, 0.41], [0.22, 2.21, 6.2], [6.09, 9.77, 9.48], [1.82, 5.12, 7.88], [7.18, 7.14, 4.39], [7.45, 1.42, 9.5], [2.54, 7.35, 1.3], [2.6, 3.7, 5.28], [8.32, 3.72, 4.56], [9.33, 7.67, 6.12], [7.28, 9.46, 6.76], [8.28, 8.71, 0.33], [3.63, 10.01, 0.62], [3.65, 10.2, 3.31], [7.62, 6.7, 9.29], [8.8, 1.27, 3.26], [2.77, 2.4, 2.8], [4.67, 4.82, 9.78], [6.19, 10.78, 1.26], [9.5, 0.85, 0.39], [10.21, 5.89, 3.49], [0.07, 2.33, 9.12], [10.38, 5.07, 6.28], [1.05, 8.09, 3.75], [1.65, 10.42, 9.36], [7.71, 1.75, 6.39], [1.56, 8.98, 6.8], [7.96, 5.5, 1.93], [4.48, 10.25, 6.99], [7.46, 5.37, 6.72], [6.98, 2.71, 1.73], [10.0, 10.4, 5.59], [2.55, 7.23, 9.5]], "Zn": [[0.02, 0.46, 9.86], [6.67, 8.02, 10.36], [4.94, 0.16, 10.45], [0.04, 3.6, 7.57], [9.92, 8.45, 10.31], [5.68, 8.92, 7.73]]}}, "density": {"method": "The volume that VASP's r²SCAN+rVV10 gave after the learned potential's quench.", "known_error": "It was 4% from the measured density (root mean square) in 45 oxide glasses and dense films.", "g_per_cm3": 6.71}, "thermal_conductivity": {"method": "Calculated by the harmonic theory of Allen and Feldman, in r²SCAN+rVV10 without spin, by our plane-wave PAW DFT code. That relaxed the cell's atoms again at its volume, to 0.003 eV/Å, and found its force constants by perturbation theory, at 500 eV and Γ. They were interpolated to 4×4×4 wavevectors, with the long-ranged forces of the Born charges. A mode's diffusivity sums its couplings to the others by the heat flux, and we gave that sum's delta function a Gaussian's standard deviation of 0.98 meV, which is four spacings of the lower half of the modes. The modes have Bose–Einstein statistics, and the structure is frozen at every temperature. Anharmonicity, the long free paths of sound waves, any electrons' heat and a film's interfaces are left out.", "known_error": "It usually reads low, and it failed its check on films. For about 55 bulk oxide glasses at room temperature, it gave a median 0.8 of the measured value, and 0.65 to 1.1 for eight in ten. About a quarter of those were measured as diffusivities, which we multiplied by our own heat capacities. For 19 oxide and nitride films the median was 0.8 too, but that range was 0.5 to 1.6, and it predicted the changes between one laboratory's films no better than assuming none. In–Zn and In–Ga–Zn oxides read 0.45 to 0.75, and no oxide of Hf or Zr could be checked. Other temperatures are nearly unchecked, and the cold values can be much lower still, as Si₃N₄'s was at 100 K.", "at_300_k_w_per_m_k": 0.794, "along_x_y_and_z_at_300_k_w_per_m_k": [0.753, 0.775, 0.853], "by_temperature_w_per_m_k": {"100 K": 0.453, "150 K": 0.59, "200 K": 0.685, "250 K": 0.75, "300 K": 0.794, "400 K": 0.846, "500 K": 0.875, "600 K": 0.891}}, "dielectric_response": {"method": "Perturbation theory in r²SCAN+rVV10 by our DFT code, on a shifted 2×2×2 mesh, with the ions' part from the harmonic modes at Γ. One soft mode can dominate that part in a cell.", "known_error": "These weren't themselves checked against measurements. In 356 oxide cells both constants were a median 2% above those of a method in VASP, whose static constant erred by about 25% against measured oxides. That one was 1.6 to 1.8 times too high for five of nine films with much La or Zr, and only 0.4 to 0.6 of the four highest measured constants, those of Nb₂O₅, SrTa₂O₆, LaLuO₃ and a bismuth borate.", "electronic_dielectric_constant": 4.53, "static_dielectric_constant": 15.4, "mean_born_charges_e": {"In": 3.23, "O": -2.15, "Zn": 2.13}}, "notes_on_the_results": {"remarks": ["2 of the 6 melts showed Bragg peaks at first, and ended amorphous only when cooled again, faster."]}, "run_times": ["r²SCAN+rVV10 relaxation, perturbation theory with a field and Allen–Feldman sums in our DFT code (97 atoms): 587 s on 16 vCPUs (AMD EPYC)."]}